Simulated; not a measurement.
{"formula": "La2Rh4AuAs3", "space_group": "P-4m2", "property": "optical response and colour of a metal", "method": {"name": "r²SCAN", "program": "dft", "known_error": "In our tests on 21 metals, its reflectance near 633 nm missed the measured one by 4 percentage points in the median, but by 19 to 28 in copper, TiN and AuAl₂, and in an earlier test by 38 in VN."}, "notes": ["The spectrum is that of independent particles, without local fields or spin–orbit coupling. The free electrons' damping isn't calculated, but taken as 0.1 eV. The transitions between bands are smeared by 0.1 eV, and their lifetimes, which would smooth peaks and dips, are left out.", "A reflectance is a flat surface's at normal incidence, and the colour is that of its mirror reflection in daylight. They and ε are means over polarisations. The film is free-standing and has that mean ε, and the sunlight is AM1.5G. The sphere is far smaller than the wavelength, and a value for a range is a mean over photon energy.", "r²SCAN misplaces the f levels of La, so the transitions from or to them are unreliable.", "The lowest plasmon is taken as the first energy at which ε₁ rises through zero with an ε₂ under 2, or under 5 if that zero is sharp. The strongest peak of energy loss can lie far higher. Over 8 eV ε₁ often grazes zero, so the plasmon can be many eV wide, and another zero could have counted. Its energy hasn't been tested against measurement."], "values": {"unscreened_plasma_energy_of_free_electrons_eV": 3.23, "least_unscreened_plasma_energy_over_polarisations_eV": 2.69, "polarisation_of_plasmon_and_onset": "across c", "lowest_plasmon_eV": 13.81, "interband_onset_eV": null, "reflectance_percent": {"450 nm": 48, "550 nm": 46, "633 nm": 49, "650 nm": 49}, "permittivity_at_633_nm": {"ε1": 3.0, "ε2": 17}, "interband_ε2": {"0.5 eV": 48, "0.75 eV": 38, "1 eV": 36, "1.25 eV": 26, "1.5 eV": 19, "2 eV": 17, "3 eV": 12, "5 eV": 8.5}, "colour_CIELAB": {"L*": 75, "a*": 1, "b*": 0, "C*": 1}, "sunlight_absorbed_by_an_opaque_piece_percent": 47, "daylight_through_a_10_nm_film_percent": 27, "width_of_hyperbolic_range_eV": 0.0, "absorption_of_a_small_sphere_in_water_um2_per_um3": {"400 to 700 nm": 15, "700 to 1350 nm": 5.7}, "mean_interband_ε2_from_800_to_2500_nm": 33}, "structure": {"cell": {"a": 4.228, "c": 10.58}, "sites": [["La", "2g", 0, 0.5, 0.2579], ["Rh", "1a", 0, 0, 0], ["Rh", "1b", 0.5, 0.5, 0], ["Rh", "2g", 0, 0.5, 0.6482], ["Au", "1c", 0.5, 0.5, 0.5], ["As", "1d", 0, 0, 0.5], ["As", "2g", 0, 0.5, 0.8714]], "relaxed_in": "r²SCAN", "starting_structure": "a calculated one from the Alexandria database"}, "ground_state": {"method": "r²SCAN", "program": "dft", "energy_above_hull_meV_per_atom": 80, "magnetic_order": "none"}, "notes_on_the_results": {"notes": ["The free electrons' plasma energy is 3.23 eV (3.5 across c and 2.7 along c). The plasmon is given for light polarised across c, where the crystal conducts best. That polarisation's ε₁ first rises through zero at 0.78 eV, but with an ε₂ of 34 that is too damped to count as a plasmon. The lowest zero that is sharp, or has little loss, is the plasmon at 13.81 eV.", "Up to 8 eV, the mean ε₂ of the transitions between bands has a local peak of 49 at 0.6 eV. For light polarised across c, the ε₂ of the transitions between bands is already over 1 at 0.3 eV, the lowest energy that is looked at, so no onset is given. A clear window, in which it stays under 1 just above the plasmon, is looked for only where the plasmon lies under 5 eV.", "At 633 nm, depending on the polarisation, it reflects 50% across c and 47% along c, a contrast of 3 points.", "The absorption of a small sphere of it in water has no strong, clear peak between 0.5 and 5 eV, but rises to 52 μm² per μm³ by 5 eV. The sphere's plasmon needs ε₁ near −3.5 and a small ε₂.", "From 2.42 eV to 3.28 eV, ε₁ is negative for one polarisation and positive for another, and that is the widest of several such stretches. But to count as hyperbolic it has to be larger in size than ε₂ in both, and no such range is 0.05 eV wide. Within that stretch it comes nearest at 2.96 eV, where ε is 2.6 + 13i across c and −2.4 + 12i along c."]}, "run_times": {"this_property": ["r²SCAN single point with independent-particle optics (10 atoms, 300 k-points, 75-point k-mesh for the optics, 179 bands, k·p interpolation between the k-points): 82 s on 4 vCPUs (AMD EPYC)."]}}